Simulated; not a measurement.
{"formula": "La(SH)2Br", "space_group": "P2_1/m", "property": "orbital make-up of the electronic states", "method": {"name": "r²SCAN, with Löwdin's projections of the states", "program": "our DFT code", "known_error": "In our tests on 61 crystals, our DFT code and VASP agreed within 0.05 eV on a centre and 1 point on a share nine times in ten, but another choice of orbitals often changes a share by 10 to 60% of itself, and typically moves a centre by 0.1 eV, or by 0.3 for an early metal's d and 0.7 for a metal's p."}, "notes": ["Our DFT code projects the states on free atoms' orbitals, made orthogonal by Löwdin's method, and our own script averages over energy, so counts and shares are approximate.", "A shell's centre is the mean energy of the middle 80% of its filled states, over all its element's atoms, and its marks are the means around their 10% and 90% points. Its count includes its share of the bonds, so a formally empty shell has one too.", "Energies are from the valence-band top, and states are counted down to −12 eV, or −17 for La 5d, S 3p and Br 4p. A shell may have gaps between its marks, so its centre is a mean and needn't be a level. Weight in a distant band can pull a mark far out, and the centre too.", "The shares of the highest filled and the lowest empty state are means over any states that are degenerate with them. Those within 0.3 eV can differ, since a flatter band nearby can outweigh that state.", "The rest of the states lies in shells that aren't named, such as most elements' outer s, or in no orbital, as between the atoms. Most metals' empty p shells aren't projected on, so their neighbours' counts and shares take in part of that weight.", "The d shell of La is wide enough to take in part of the neighbours' states, so its weight in the filled states can be too high.", "The f shell of La is empty in the free atom, so its count is mixed in from other states, and its weight in the filled states depends much on the projection.", "r²SCAN puts the empty f levels of La too low, so their share of the lowest empty states can be too high.", "These states are calculated without spin–orbit coupling, which would split Br 4p.", "The remaining notes are on the crystal's structure and ground state.", "The gap in r²SCAN is typically 20 to 30% too narrow, by our tests."], "structure": {"cell": {"a": 7.821, "b": 4.517, "c": 7.996, "beta": 118.52}, "sites": [["La", "2e", 0.1668, 0.25, 0.3322], ["H", "2e", 0.2611, 0.25, 0.8428], ["H", "2e", 0.6192, 0.25, 0.259], ["S", "2e", 0.0959, 0.25, 0.6761], ["S", "2e", 0.5934, 0.25, 0.4131], ["Br", "2e", 0.7873, 0.25, 0.9225]], "relaxed_in": "r²SCAN", "starting_structure": "a calculated one, made by putting other elements into a structure from the Materials Project or the Crystallography Open Database and relaxing it with the learned potential PET-OMat"}, "values": {"filled_shells": {"La 5d": {"electrons_per_atom": 1.6, "centre_eV": null, "lower_mark_eV": null, "upper_mark_eV": -1.0}, "La 4f": {"electrons_per_atom": 0.2, "centre_eV": -1.48, "lower_mark_eV": -3.4, "upper_mark_eV": -0.5}, "H 1s": {"electrons_per_atom": 0.5, "centre_eV": -4.76, "lower_mark_eV": -5.3, "upper_mark_eV": -3.0}, "S 3p": {"electrons_per_atom": 4.6, "centre_eV": -2.33, "lower_mark_eV": null, "upper_mark_eV": -0.6}, "Br 4p": {"electrons_per_atom": 5.4, "centre_eV": -2.29, "lower_mark_eV": -3.1, "upper_mark_eV": -1.2}}, "shares_within_0.3_eV_of_the_valence_band_top_percent": {"S 3p": 82, "Br 4p": 11, "La 5d": 3, "La 4f": 2, "the rest": 2}, "shares_within_0.3_eV_of_the_conduction_band_bottom_percent": {"La 4f": 76, "La 5d": 13, "H 1s": 4, "S 3p": 2, "the rest": 5}, "shares_of_the_highest_filled_state_percent": {"S 3p": 81, "Br 4p": 14, "La 5d": 2, "La 4f": 1, "the rest": 2}, "shares_of_the_lowest_empty_state_percent": {"La 5d": 47, "La 4f": 28, "H 1s": 6, "S 3p": 2, "Br 4p": 1, "the rest": 16}}, "ground_state": {"method": "r²SCAN", "program": "our DFT code", "energy_above_hull_meV_per_atom": 0, "magnetic_order": "none"}, "notes_on_the_results": {"notes": ["Part of La 5d lies far down, among the s bands, which pull its lower mark down to −11.6 eV, and can pull its centre too, which comes out at −3.23 eV, so neither is given as a value.", "Part of S 3p lies far down, among the s bands, which pull its lower mark down to −5.1 eV, so that isn't given as a value."]}, "run_times": {"this_property": ["Our DFT code, r²SCAN single point with density of states (12 atoms, 96 k-points, 768-point k-mesh for the density of states): 17 s on 16 vCPUs (AMD EPYC)."]}}